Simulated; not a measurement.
{"formula": "LaBeThN3", "space_group": "P2_1/m", "property": "spin–orbit splittings at the band edges", "method": {"name": "r²SCAN with spin–orbit coupling", "program": "dft", "known_error": "In our tests on 11 semiconductors with no atom heavier than tellurium, r²SCAN's split-off energies were typically 5% under the measured ones (in Carrier and Wei, arXiv:cond-mat/0403409), while its gaps are usually too narrow, and its spin splittings have had only one test against measurement (Sakano et al., arXiv:1205.3005)."}, "notes": ["The bands, and so the gap, were made self-consistent with spin–orbit coupling, with no atom moved.", "The crystal has an inversion, which with time reversal keeps every level twofold, so no band's spins are split.", "Coordinates of k are in the reciprocal axes of the conventional cell."], "structure": {"cell": {"a": 6.991, "b": 3.498, "c": 7.54, "beta": 98.84}, "sites": [["La", "2e", 0.2106, 0.25, 0.1655], ["Be", "2e", 0.6009, 0.25, 0.0679], ["Th", "2e", 0.1969, 0.25, 0.6501], ["N", "2e", 0.4972, 0.25, 0.8544], ["N", "2e", 0.8448, 0.25, 0.127], ["N", "2e", 0.8492, 0.25, 0.586]], "relaxed_in": "r²SCAN", "starting_structure": "a calculated one from the Alexandria database"}, "values": {"r²SCAN_gap_without_the_coupling_eV": 0.84, "r²SCAN_gap_with_the_coupling_eV": 0.75, "valence_top_at": "near k = (0.5, 0.49, −0.01)", "conduction_bottom_at": "Γ", "valence_spin_splitting_meV": 0, "valence_spin_splitting_coefficient_α_eV_Å": 0, "conduction_spin_splitting_meV": 0, "conduction_spin_splitting_coefficient_α_eV_Å": 0}, "ground_state": {"method": "r²SCAN", "program": "dft", "energy_above_hull_meV_per_atom": 47, "magnetic_order": "none"}, "notes_on_the_results": {"notes": ["Without the coupling, neither edge is a threefold level that lies clear of the other bands, so no split-off energy is given.", "The remaining notes are on the crystal's structure and ground state.", "At its size, the gap in r²SCAN is typically 20 to 40% too narrow, by our tests, and can be under half the real one."]}, "run_times": {"this_property": ["r²SCAN+SOC single point with band energies (12 atoms, 80 k-points, with a search for the band edges over many further k-points): 13 s on 16 vCPUs (Intel Xeon)."]}}